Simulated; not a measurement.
{"property": "adsorption energy", "adsorbate": "NF3", "adsorbate_name": "nitrogen trifluoride", "adsorbate_formula": "F3N", "surface": "bare α-Al₂O₃(0001)", "series": ["Adsorption of fluorinating gases on bare α-Al₂O₃(0001), changing the gas", "Adsorption of the compounds MF3 on bare α-Al₂O₃(0001), changing the central atom M", "Adsorption of NF3 on bare oxides, changing the oxide", "Adsorption of NF3 on α-Al₂O₃(0001), changing how the surface is ended"], "definition": "The energy of the slab with one adsorbate, less those of the relaxed clean slab and the free adsorbate, so that a negative one means binding. It has no zero-point, thermal or spin–orbit term.", "method": "Plane-wave PAW DFT, with a dipole correction and Gaussian smearing of 0.01 eV, extrapolated to none. r²SCAN+rVV10 relaxed the slabs at a cutoff of 570 eV with the Γ point. rev-vdW-DF2, RPBE-D3, HSE06-D3 and ωB97M-V are self-consistent single points on those structures, at 510 eV (570 for ωB97M-V). D3 is the dftd3 library's, with zero damping for RPBE and Becke–Johnson damping for HSE06. The free adsorbate is in a box, at Γ. The DFT code's cutoffs are the middle of a smooth edge, and its single points have its search for lower electronic states. The slab's runs have no spin, and that with the adsorbate was tested for a magnetic state.", "slab": "The slab was cut from the bulk crystal, with 4 Al–O₃–Al layers, of which the lowest is held. Its back is bare and relaxed. Its cell has 56 Al and 84 O, and one adsorbate on one side, which is 0.73 per nm².", "search": "The learned potential PET-MAD with D3 and another learned potential proposed poses from 208 starts and 48 further moves. DFT took a few steps in 13 trials, and went on to relax 8. The search was for the whole molecule, and didn't look for its reactions, whose products may lie much lower. Starts were put in contact, so a barrier may lie between the gas and a structure here.", "known_errors": "Against 25 measured energies of small molecules on bare MgO, TiO₂ and ZnO, r²SCAN+rVV10 passed our check. It missed them by 0.12 eV on average (20% of their mean), always binding too strongly, and changes between like cases by 0.08 eV (23%). The other methods' errors in the energies were 9% in rev-vdW-DF2, 17% in RPBE-D3, 24% in HSE06-D3 and 19% in ωB97M-V. None of those adsorbates had F, so this case counts as unchecked. In 76 adsorptions of molecules on silicon and, less often, its oxide and nitride, mostly weak ones, the mean differences from our values corrected to CCSD(T) were 8% (0.05 eV) for r²SCAN+rVV10, 10% for rev-vdW-DF2, 12% for ωB97M-V, 15% for RPBE-D3 and 17% for HSE06-D3. In 70 random cases, two searches that were at least as thorough as this one differed by over 0.05 eV in five (by up to 1.2 eV, or about 50%), and in a sixth only one of them found a minimum with the molecule whole. So a lower structure is missed in a few per cent or more. In 25 cases, 1.3 to 2 times the area moved the energy by 0.02 eV on average (1%), and 0.19 at most. In 27 cases on nine crystalline faces, a slab half as thick again moved it by 0.01 eV on average (1%) and 0.08 at most, but on rutile TiO₂(110) the thickness moved it by up to 0.3 eV (12%).", "adsorption_energy_eV": {"r²SCAN+rVV10": -0.6, "rev-vdW-DF2": -0.46, "RPBE-D3": -0.34, "HSE06-D3": -0.56, "ωB97M-V": -0.57}, "agreement": "The 5 functionals agree on the sign. They span 0.26 eV, or 43% of r²SCAN+rVV10's value.", "lower_product_from_another_start": {"about": "So in r²SCAN+rVV10 the whole adsorbate is at best metastable. The barrier to this wasn't calculated and may be high, and other products may lie lower.", "binding": "It is split into NO (with O from the slab, with no bond to the surface) and 3 × F (bonded to the surface's Al). Within the adsorbate 3 F–N bonds opened. Within the slab 3 Al–O bonds opened and 1 Al–O bond formed.", "energy_from_the_same_zero_eV": {"r²SCAN+rVV10": -6.69, "rev-vdW-DF2": -6.61, "RPBE-D3": -6.79, "HSE06-D3": -6.3, "ωB97M-V": -6.51}}, "log10_of_the_desorption_rate_per_s": {"about": "Only an estimate, which takes the binding energy for the barrier. Its prefactor of 1e16 per second is assumed, and could be off by two or three powers of ten. Each 0.1 eV of error in the energy is about another, and r²SCAN+rVV10 mostly binds too strongly, so the true rate is probably higher, and may lie outside the range. A reaction may come first.", "150 °C": {"r²SCAN+rVV10": 9, "range_over_the_functionals": [9, 12]}, "300 °C": {"r²SCAN+rVV10": 11, "range_over_the_functionals": [11, 13]}}, "in_r²SCAN+rVV10": {"geometry": {"about": "A bond here is a distance within 0.4 Å of the sum of two covalent radii, or 0.3 Å with H.", "binding": "Its N is bonded to 1 Al of the surface.", "bonds_to_the_surface": {"adsorbate N (which had bonds to 3 F) to surface Al (which had bonds to 3 O)": {"ang": [2.15], "bond_index_ICOBI": [0.29]}}, "height_of_its_lowest_N_over_the_outermost_Al_and_O_ang": 2.39, "its_most_changed_bonds_free_and_adsorbed_ang": {"F–N": [[1.381, 1.36], [1.381, 1.36], [1.381, 1.36]]}, "angles_free_and_adsorbed_deg": {"at its bonded N": [[101.6, 101.6, 101.6], [103.7, 103.7, 103.7]]}, "largest_move_in_the_slab_but_for_H_ang": {"Al": 0.14}, "shortest_distance_to_its_periodic_images_ang": 10.46}, "parts_of_the_energy_eV": {"straining_the_slab": 0.05, "straining_the_adsorbate": 0.05, "joining_the_two_in_those_shapes": -0.7}, "rVV10's_term_within_the_whole_eV": -0.17, "bader_charges_e": {"net_on_the_adsorbate's_atoms": -0.01, "at_its_closest_bonds_before_and_after": {"adsorbate N (which had bonds to 3 F)": [0.88, 0.76], "surface Al (which had bonds to 3 O)": [2.55, 2.56]}}, "dipole_of_the_free_adsorbate_debye": 0.22, "shift_of_the_vacuum_level_on_adsorption_eV": -0.3, "vibrations": {"about": "Harmonic and unscaled. The slab is fixed but for atoms bonded to the adsorbate (unless 6.5 or more times as heavy as their partner), so some modes are partly the slab's. The zero-point change is with all of it fixed. The adsorbed list has only modes with over 12% of their kinetic energy on the adsorbate. Modes against the surface are rough, and those under 100 cm⁻¹ aren't listed.", "free_per_cm": [1048, 856, 853, 647, 484, 484], "adsorbed_per_cm": [1108, 915, 914, 675, 504, 504, 159, 159, 109], "change_of_zero_point_energy_on_adsorption_eV": 0.05}, "other_relaxed_structures": [{"binding": "1 of its F is bonded to 1 Al of the surface.", "closest_bonds": ["adsorbate F (which had bonds to 1 N) to surface Al (which had bonds to 3 O), 1.94 Å"], "energy_from_the_same_zero_eV": -0.55}], "structure": {"about": "In Å, from the slab's nearest atom, with z along the outward normal.", "cell_ang": [[12.576, 0.0, 0.0], [-6.288, 10.891, 0.0], [0.0, 0.0, 24.0]], "adsorbate": ["N 0.00 0.00 2.15", "F 0.99 0.75 2.71", "F -1.13 0.48 2.72", "F 0.16 -1.22 2.72"], "nearest_atoms_of_the_slab": ["Al 0.00 0.00 0.00", "O -0.28 1.65 -0.29", "O 1.56 -0.59 -0.29", "O -1.29 -1.06 -0.29", "O 2.29 2.04 -0.27", "O -2.91 0.97 -0.27", "O 0.62 -3.00 -0.27", "Al 2.69 0.52 -1.15", "Al -1.79 2.07 -1.15", "Al -0.90 -2.58 -1.15"]}}, "orbital_levels_from_the_vacuum_eV": {"about": "A thin slab's edges differ from a thick crystal's, and may be those of either face. An empty level within 1.2 eV of the vacuum is left out.", "r²SCAN+rVV10": {"clean_slab_over_the_whole_zone": {"highest_filled": -6.63, "lowest_empty": -1.29}, "free_adsorbate": {"highest_filled": -9.03}, "with_the_adsorbate_on_the_mesh": {"highest_filled": -6.35, "lowest_empty": -1.58, "shares_of_those_on_the_adsorbate": [0.0, 0.95]}}, "HSE06": {"clean_slab_over_the_whole_zone": {"highest_filled": -7.37}, "free_adsorbate": {"highest_filled": -10.1}, "with_the_adsorbate_on_the_mesh": {"highest_filled": -7.08, "shares_of_those_on_the_adsorbate": [0.0]}}}, "runs_below": "They are those on the slab with its adsorbate, and any that ran out of memory. The references' had like inputs, and are left out with their warnings. The first steps were stopped after six on purpose, which the DFT code can call a failure.", "run_times": ["relaxations with a learned potential, and not DFT (144 atoms): 28 s on one shared H100.", "search for poses with the learned potential PET-MAD-S 1.6.0 and D3 (144 atoms): 1,537 s on 16 vCPUs (AMD EPYC).", "r²SCAN+rVV10 first steps from several poses in the DFT code, 4 runs (144 atoms): 162 to 287 s each on 8 vCPUs (AMD EPYC).", "r²SCAN+rVV10 relaxation, 6 runs (144 atoms): 64 to 214 s each on 8 vCPUs (AMD EPYC).", "r²SCAN+rVV10 forces at displaced structures, for vibrations, in the DFT code (144 atoms): 1,089 s on 8 vCPUs (AMD EPYC).", "r²SCAN+rVV10 single point, 3 runs (144 atoms): 123 to 270 s each on 8 vCPUs (AMD EPYC).", "rev-vdW-DF2 and RPBE single points, 2 runs (144 atoms): 51 to 52 s each on 8 vCPUs (AMD EPYC).", "HSE06 single point, 2 runs (144 atoms): 11 to 16 s each on one H200.", "ωB97M-V single point, 2 runs (144 atoms): 15 to 17 s each on one H200."]}